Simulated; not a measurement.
{"fragment": "Ta(NH3)F", "formula": "TaH3NF", "face": "ε-TaN(10-11)", "about": "Part of a network of reactions for the thermal atomic layer deposition of TaN on itself. The slab was cut from the crystal at rev-vdW-DF2's lattice (a = 5.210, c = 2.913 Å), and is 9.2 Å thick, with its lowest 58% of atoms held and N outermost. In rev-vdW-DF2 it had the lowest surface energy of 12 endings with the film's own formula, of 4 low-index faces that aren't polar, each in its smallest cell. In rev-vdW-DF2's tests of this slab with Cl, CO and an adatom, a finer k-mesh than the energies' moved an energy of adsorption by up to 0.02 eV (0.7%), a wider cell (where the site was the same) by 0.006 eV (0.3%), and more held layers by 0.03 eV (1.1%), where the percentages are of those energies' mean size. Vibrations are taken on a rigid slab, so by the reduced mass the stretch of a bond to one of its N, other than H's, can be a quarter or more too low. The film is taken to be this form of the crystal, though it may grow in another, or be amorphous.", "method": "Plane-wave PAW DFT. rev-vdW-DF2 made the structures and vibrations, from starts that learned potentials proposed, and r²SCAN+rVV10, optB88-vdW and RPBE are single points on those structures. optB88-vdW is close kin to rev-vdW-DF2, so their agreement shows little, and RPBE has no dispersion, so it binds large fragments too weakly. A star marks what is adsorbed. Each fragment is alone in its cell on a clean face, where a film that grows is crowded and rough. Energies are electronic, with no zero-point energy unless they say so. The slab is Ta48N48, with its lowest 56 atoms held, in a cell of 1.12 nm² by 25 Å, with a dipole correction. Its k-mesh is 2×2 shifted for structures and 3×3 shifted for energies, which are extrapolated from a Gaussian smearing of 0.2 eV. Each energy had a search for lower electronic states. rev-vdW-DF2's also tested for a magnet, and the other methods have spin only where it found one. Free molecules and solids were relaxed in rev-vdW-DF2 too, in cells and meshes of their own, and each method has one cutoff for them and the slab. Atoms count as bonded within 1.22 times the sum of their covalent radii plus 0.1 Å, and hollows of different stacking aren't told apart. Wavenumbers are with the slab held still, so by the reduced mass the stretch of a bond to one of its atoms is too low, by up to about half where that atom is much the lighter.", "search": "The learned potential PET-MAD relaxed 112 starts, which were made by docking it at random sites. It then tried 64 changes to the lowest. Another learned potential relaxed 144 more starts. DFT relaxed 5 of the proposed structures.", "known_errors": ["Against 9 binding energies of H, O and small molecules on Ru, Rh and Ir, derived from measurements, the mean absolute error was 0.33 eV (29% of the mean size) in rev-vdW-DF2, 0.49 (43%) in r²SCAN+rVV10, 0.33 (29%) in optB88-vdW and 0.29 (25%) in RPBE. In rev-vdW-DF2, all of them were too strong. RPBE's error is mostly that of NH₃ and two alkanes, which it binds too weakly or not at all. In rev-vdW-DF2, 7 differences between them of over 0.2 eV (0.61 on average) were 25% off, and 100% had the right sign. So rev-vdW-DF2 missed our pass mark (0.2 eV and 25%, with differences under 50% off and 85% right in sign). Trends between faces are barely tested. No measured case had a halogen, a precursor or a large ligand, or was on Mo or a compound.", "In all 26 whole reactions that were checked against tabulated enthalpies (of metal halides, carbonyls and RuO₄), all four methods put the way from the gaseous precursor to the film too far uphill, by a mean 1.6 to 1.9 eV a molecule (47% to 57% of the mean size). Their spread doesn't show this error, and how it's shared among the steps is unknown.", "A random 75 early fragments were searched again, about three times as hard and from another seed. In rev-vdW-DF2 that found a state over 0.1 eV lower (3% of a mean formation energy) in 6 of them, by at most 0.8 eV. The larger ones among them had had about 50 to 65 starts on PET-MAD, where later ones have 112."], "first_starts_that_became_something_else_on_PET-MAD": {"TaF* + NH3*": 3, "Ta(NH3)* + F*": 1}, "formation_energy_eV": {"reaction": "Ta(solid) + HF(g) + NH3(g) → Ta(NH3)F* + 0.5 H2(g)", "rev-vdW-DF2": -2.72, "r²SCAN+rVV10": -2.94, "optB88-vdW": -2.87, "RPBE": -2.03, "range": "0.91 eV, 34% of their mean size (0.22 eV without RPBE)", "signs": "agree"}, "in_rev-vdW-DF2": {"bonded": "Ta to 2 N and 4 Ta", "bonds_to_the_slab_Å": {"Ta1–N(s)": [2.01, 2.14], "Ta1–Ta(s)": [2.88, 2.91, 3.11, 3.51]}, "own_bonds_Å": {"Ta1–F2": 1.91, "Ta1–N3": 2.32, "N3–H4": 1.03, "N3–H5": 1.03, "N3–H6": 1.03}, "bader_charge_e": 0.9, "bader_charges_e": {"Ta1": 1.55, "F2": -0.7, "N3": -1.14, "H4": 0.41, "H5": 0.39, "H6": 0.39}, "work_function_eV": {"clean": 4.28, "with_it": 3.94}, "d_band_centre_of_the_bonded_atoms_when_clean_eV": 0.95, "largest_move_of_a_slab_atom_Å": 0.17, "wavenumbers_cm-1": "64 82 102 113 158 160 180 207 339 573 591 646 1209 1573 1587 3234 3348 3399", "poses_and_their_eV_above_it_on_the_structures_mesh": [["Ta to 2 N and 4 Ta", 0.0], ["Ta to 2 N and 4 Ta", 0.04], ["Ta to 2 N and 4 Ta; N to 1 Ta", 0.3], ["Ta to 2 N and 4 Ta; F to 1 Ta", 0.36]], "structure_Å": "Ta1 0.00 0.00 1.08; F2 0.08 -0.70 2.86; N3 0.19 2.00 2.23; H4 -0.35 2.80 1.85; H5 1.17 2.31 2.29; H6 -0.15 1.80 3.18; Ta(s) -1.70 0.29 -1.27; Ta(s) 0.30 -2.40 -0.88; Ta(s) 0.25 2.87 -0.92; N(s) 0.35 0.83 -0.87; Ta(s) 2.43 0.17 -0.47; N(s) -1.19 -1.31 0.14"}, "run_times": ["a search for a fragment's poses with the learned potential PET-MAD (102 atoms): 543 s on 16 vCPUs (AMD EPYC).", "relaxations with a learned potential, and not DFT (102 atoms): 30 s on one shared H100.", "rev-vdW-DF2 relaxation of a slab, 6 runs (96 to 102 atoms): 72 to 741 s each on 16 vCPUs (AMD EPYC, Intel Xeon).", "rev-vdW-DF2 single point on a slab, with a search for lower electronic states, 3 runs (96 to 102 atoms): 51 to 1,028 s each on 16 vCPUs (AMD EPYC, Intel Xeon).", "r²SCAN+rVV10 single point on a slab, with a search for lower electronic states, 2 runs (96 to 102 atoms): 338 to 514 s each on 16 vCPUs (Intel Xeon).", "optB88-vdW single point on a slab, with a search for lower electronic states, 2 runs (96 to 102 atoms): 78 to 203 s each on 16 vCPUs (AMD EPYC, Intel Xeon).", "RPBE single point on a slab, with a search for lower electronic states, 2 runs (96 to 102 atoms): 103 to 153 s each on 16 vCPUs (Intel Xeon).", "rev-vdW-DF2 force constants of an adsorbate by finite differences in the DFT code (102 atoms): 1,047 s on 16 vCPUs (AMD EPYC)."]}